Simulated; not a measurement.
{"formula": "TiCoSb", "space_group": "F-43m", "property": "the elastic constants, and the bulk, shear and Young's moduli", "method": {"name": "small strains, starting from the crystal as relaxed in optB86b-vdW", "program": "VASP 6.6.1", "run_in": "optB86b-vdW", "as_run": ["VASP strained the relaxed crystal, in optB86b-vdW."], "in_general": "The cell is strained slightly along each independent direction, its atoms are relaxed, and the elastic constants are read from the stresses, in the ground state's own method and magnetic order. The moduli are Hill's means for a dense polycrystal at 0 K. They say how a perfect crystal gives at first, and nothing of when it yields or breaks. Our DFT code, VASP or ABINIT gives the forces and stresses, and our own scripts fit the constants to them. Outside our DFT code they also relax the atoms, and they correct VASP's stress for its cutoff."}, "notes": ["VASP strained the relaxed crystal, in optB86b-vdW."], "values": {"bulk_modulus_in_GPa": 150, "shear_modulus_in_GPa": 78, "Young's_modulus_in_GPa": 199}, "structure": {"cell": {"a": 5.852}, "sites": [["Ti", "4a", 0, 0, 0], ["Co", "4c", 0.25, 0.25, 0.25], ["Sb", "4b", 0.5, 0.5, 0.5]], "relaxed_in": "optB86b-vdW", "starting_structure": "a calculated one from the Materials Project"}, "notes_on_the_results": {"notes": ["Elastic constants in GPa (atoms relaxed under strains of about 1%): C₁₁ = 272, C₁₂ = 88.3, C₄₄ = 69.5.", "A polycrystal, by Hill's mean: bulk modulus 150 GPa, shear modulus 77.7 GPa, Young's modulus 199 GPa, Poisson's ratio 0.28."]}, "run_times": {"this_calculation": ["The learned potential PET-OMat, finite-difference Hessian to precondition DFT's relaxation, 2 runs (3 atoms): 8 s each on 4 vCPUs (AMD EPYC).", "VASP, optB86b-vdW relaxation in a fixed cell for the elastic constants, 2 runs (3 atoms, 7×7×7 k-mesh, 3 steps): 59 to 77 s each on 16 vCPUs (Intel Xeon).", "Together these used 37 vCPU-minutes."]}}